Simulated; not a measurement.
{"formula": "ZnSnAs2", "space_group": "I-42d", "property": "a calculation that gave no result", "of": "the gap in a hybrid whose exact exchange follows the crystal's screening at every distance", "method": {"name": "a range-separated dielectric-dependent hybrid, starting from the crystal as relaxed in r²SCAN+rVV10", "program": "dft", "in_general": "DD-RSH-CAM (Chen et al., 2018, Phys. Rev. Materials 2, 073803) has full exact exchange at short range, and at long range a share 1/ε∞, by r²SCAN. Elements beyond Ni bring spin–orbit coupling, except beside some lanthanides. Zero-point motion is omitted. On 37 semiconductors without O or Cu, at measured cells, its mean error was 0.16 eV, and plain HSE06's 0.22. Many oxides' gaps are 0.5 to 1 eV too wide. The DFT code gives the permittivity, the screening and the levels. Our own scripts fit the range, and find the band edges, taking levels between the k-mesh's points from a like hybrid of shorter range."}, "notes": ["Its times may leave out other runs that it had begun."], "structure": {"cell": {"a": 5.84, "c": 11.715}, "sites": [["Zn", "4a", 0, 0, 0], ["Sn", "4b", 0, 0, 0.5], ["As", "8d", 0.2262, 0.25, 0.125]], "relaxed_in": "r²SCAN+rVV10", "starting_structure": "a measured one from the Crystallography Open Database"}, "notes_on_the_results": {"notes": ["The permittivity in r²SCAN didn't converge, so there is no share of exact exchange to take from it. Its last run gave 13.7 on average, which can't be trusted."]}, "run_times": {"this_calculation": ["r²SCAN DFPT permittivity and Born charges with their ground state, 2 runs (8 atoms): 29 min (200 k-points, 7,488-point non-uniform k-mesh for the field's response in a reduced basis) and 57 min (800 k-points, 13,600-point non-uniform k-mesh for the field's response in a reduced basis) on 32 vCPUs (AMD EPYC)."]}}